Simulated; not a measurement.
{"formula": "PrNi2Sb2", "space_group": "I4/mmm", "property": "electric field gradients and quadrupole couplings", "method": {"name": "r²SCAN", "program": "our DFT code", "known_error": "In our tests on 74 crystals, 83 quadrupole couplings of various elements lay typically 10% from the measured ones, and within 25% four times in five, though small ones can be far off."}, "notes": ["The gradients are for atoms at rest. Vzz is the tensor's principal value of largest size. A coupling is the size of eQVzz/h, for the isotope's tabulated quadrupole moment Q (Stone, IAEA, INDC(NDS)-0833, 2021).", "Spin–orbit coupling is left out, which can move the gradients at and beside Sb. In our tests it moved some heavy elements' by next to nothing, and Bi's in Bi₂Se₃ by over half.", "The gradient at Ni is less sure than the known error says. In our repeats of gradients over 0.3 × 10²¹ V/m² that passed our other checks, our DFT code's and VASP's sizes differed by over a quarter at 17 of 48 sites of Ni and 12 of 44 of Ir, against 4% of all others.", "In our tests on five metals of lanthanides with 4f in the core, each relaxed in both codes, our DFT code's and VASP's gradients at atoms other than the lanthanide and Pt differed by up to a quarter, and small ones and their asymmetries by more.", "Any hyperfine field from the 4f moments of Pr is left out.", "The remaining notes are on the crystal's structure and ground state.", "A real form can lie above another if it is made at high pressure or temperature. DFT can also misrank two forms, as r²SCAN puts rutile above anatase, and hcp Co above bcc.", "Pr is calculated as trivalent, with its 4f electrons held in the core, so their moment and levels are left out. Its PAW file is pslibrary's, regenerated with an added f projector that was set by agreement with VASP.", "The ground state's values with spin–orbit coupling are our DFT code's without it, plus the changes that VASP finds in r²SCAN, since our DFT code can't add it with our PAW files that hold 4f electrons in the core."], "caution": "Some of these results are doubtful; see the notes after them.", "values": {"sites": {"Pr": {"Vzz_1e21_V_per_m2": null}, "Ni": {"Vzz_1e21_V_per_m2": 0.32, "asymmetry": 0.0, "isotope": "61Ni", "quadrupole_coupling_size_MHz": 1.26, "highest_NQR_line_MHz": 0.629}, "Sb": {"Vzz_1e21_V_per_m2": 20.9, "asymmetry": 0.0, "Vzz_axis": "along c", "isotope": "121Sb", "quadrupole_coupling_size_MHz": 275, "highest_NQR_line_MHz": 82.4}}}, "structure": {"cell": {"a": 4.362, "c": 10.641}, "sites": [["Pr", "2a", 0, 0, 0], ["Ni", "4d", 0, 0.5, 0.25], ["Sb", "4e", 0, 0, 0.3627]], "relaxed_in": "r²SCAN", "starting_structure": "a calculated one from the Materials Project"}, "ground_state": {"method": "r²SCAN", "program": "our DFT code", "energy_above_hull_meV_per_atom": 40, "magnetic_order_without_4f_moments": "none"}, "notes_on_the_results": {"notes": ["In 10²¹ V/m², Vzz comes out as −1.88 (asymmetry 0.00) at Pr. That isn't given as a value, since the 4f electrons are frozen as a round shell, which leaves out their own gradient.", "By Löwdin's projections, Sb's p orbital along the axis of Vzz holds 1.09 electrons, and the two across it 1.30 each on average. These counts move charge from anions to cations, so they compare only between sites with like neighbours, and to about 0.03 electron. In our tests such counts followed large changes of a gradient, but not always those of about 10%.", "At Ni, a coarser mesh of k-points may change the gradient by up to a quarter, or by 0.04 × 10²¹ V/m² where it is small.", "The remaining notes are on the crystal's structure and ground state.", "The crystal lies 40 meV per atom above another structure of this formula, one from the Materials Project in space group P4/nmm."]}, "run_times": {"this_property": ["Our DFT code, r²SCAN single point with electric field gradients, 2 runs (5 atoms): 20 s (1,944 k-points) and 35 s (4,000 k-points) on 4 vCPUs (AMD EPYC).", "Our DFT code, r²SCAN single point (5 atoms, 864 k-points): 13 s on 4 vCPUs (AMD EPYC).", "Together these used 4.5 vCPU-minutes."]}}